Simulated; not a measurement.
{"material": "amorphous Si₀.₈La₀.₂O₁.₁₆N₀.₅ on GaN", "family": "amorphous insulators on GaN and silicon carbide", "design": {"channel": "GaN", "host": "Si", "guest": "La", "share": 0.2, "nitrogen": 0.3}, "what": "one periodic stack of amorphous Si₀.₈La₀.₂O₁.₁₆N₀.₅ and GaN(0001), with two interfaces", "formula": "Ga120La9H18N145O57Si36", "method": "Quenched from the melt with the learned potential PET-MAD, and partly relaxed in r²SCAN with the channel's inner planes held. The barriers use this stack's line-up, HSE06 edges for the channel, and dielectric-dependent PBE0 edges for the vibrating glass. The channel is two mirrored halves, whose backs are capped with hydrogen and face each other across a gap.", "check_against_measurements": {"summary": "Barriers for holes were compared with 18 photoemission values from three groups, mostly of simple oxides on GaN. A change of insulator within one group's values was 0.63 eV off, against 1.03 eV for predicting no change, but among the metal oxides alone it was hardly better than predicting no change. Barriers for electrons failed the same check (1.6 eV off, no better than no change), and oxynitrides, the interface's own dipole and the other properties are unchecked.", "properties": {"barrier for holes": {"bar": "missed, with an error in a change of 0.63 eV, where 0.5 was allowed and predicting no change gives 1.03", "least_change_taken_as_resolved": "0.65 eV"}}, "failed": {"barrier for electrons": "an error in a change of 1.63 eV, against a bar of 0.50 and 1.60 for predicting no change"}}, "known_limit": "Against 12 measured cases on GaN and SiC, ten of this method's conduction edges were within about 0.8 eV, as often high as low. MgO's was about 3 eV too low, and that of an oxide of Al and Ti 1.5 eV too high. So a change in the barrier for electrons between insulators was no better than predicting none.", "caveats": ["By our own rule, a cell is partly crystallised if its cations' strongest Bragg peak is over half a perfect crystal's. Glassy ones have 0.15 to 0.4 of it, and some lie between.", "The hybrid's gaps of these glasses can miss those of real films by about 2 eV either way. Silica's is 9.9 eV against a measured 8.9 (Afanas'ev and Stesmans, 2000), and MgO's barriers on GaN are 2.3 eV for holes and 0.1 for electrons, against a measured 1.2 and 2.8 (Supardan and colleagues, 2019)."], "against_photoemission": "This very pair wasn't compared. In the check's SiO₂ on GaN, the barrier for holes is within 0.1 eV of the median of 2 series of measurements (whose values span 1.2 eV). Nitrogen moves the valence edge, and this design may miss by another amount.", "quench_ps": 13.8, "partly_crystallised": false, "strongest_bragg_peak_of_the_cations": 0.173, "barriers_ev": {"electrons": 3.173, "holes": -0.252}, "r2scan_gap_at_one_k_point_ev": 0.131, "largest_force_left_ev_angstrom": 0.13, "structure_from_learned_potential": {"lattice_angstrom": [[9.567, 5.524, 0.0], [-9.567, 5.524, 0.0], [0.0, 0.0, 47.073]], "sites_fractional": [["Ga", 0.0033, 0.5024, 0.5954], ["Ga", 0.17, 0.8356, 0.598], ["Ga", 0.0166, 0.0058, 0.5977], ["Ga", 0.1745, 0.3361, 0.5997], ["Ga", 0.3383, 0.6785, 0.5941], ["Ga", 0.3367, 0.1916, 0.599], ["Ga", 0.4851, 0.4867, 0.5972], ["Ga", 0.6695, 0.8362, 0.5932], ["Ga", 0.5101, 0.0093, 0.5938], ["Ga", 0.6662, 0.33, 0.5951], ["Ga", 0.8328, 0.6677, 0.5887], ["Ga", 0.8623, 0.1756, 0.5955], ["N", 0.1671, 0.6719, 0.5827], ["N", 0.3379, 0.0118, 0.5865], ["N", 0.1691, 0.1726, 0.5815], ["N", 0.3331, 0.5096, 0.5826], ["N", 0.5052, 0.8425, 0.5801], ["N", 0.5071, 0.3363, 0.5809], ["N", 0.6605, 0.6603, 0.5837], ["N", 0.8448, 0.0008, 0.5836], ["N", 0.6848, 0.1713, 0.583], ["N", 0.8337, 0.5002, 0.5832], ["N", 0.0028, 0.8346, 0.5827], ["N", 0.0128, 0.345, 0.5808], ["Ga", 0.1666, 0.6672, 0.5409], ["Ga", 0.3336, 0.0027, 0.5421], ["Ga", 0.1674, 0.1685, 0.5409], ["Ga", 0.3319, 0.5, 0.5412], ["Ga", 0.4998, 0.834, 0.5395], ["Ga", 0.5, 0.3332, 0.5403], ["Ga", 0.6633, 0.6645, 0.5403], ["Ga", 0.836, 0.0011, 0.541], ["Ga", 0.6699, 0.1674, 0.5408], ["Ga", 0.8333, 0.4979, 0.5401], ["Ga", 0.0025, 0.8361, 0.5403], ["Ga", 0.0026, 0.3349, 0.5403], ["N", 0.0, 0.5, 0.5273], ["N", 0.1667, 0.8333, 0.5273], ["N", 0.0, 0.0, 0.5273], ["N", 0.1667, 0.3333, 0.5273], ["N", 0.3333, 0.6667, 0.5273], ["N", 0.3333, 0.1667, 0.5273], ["N", 0.5, 0.5, 0.5273], ["N", 0.6667, 0.8333, 0.5273], ["N", 0.5, 0.0, 0.5273], ["N", 0.6667, 0.3333, 0.5273], ["N", 0.8333, 0.6667, 0.5273], ["N", 0.8333, 0.1667, 0.5273], ["Ga", 0.0, 0.5, 0.4857], ["Ga", 0.1667, 0.8333, 0.4857], ["Ga", 0.0, 0.0, 0.4857], ["Ga", 0.1667, 0.3333, 0.4857], ["Ga", 0.3333, 0.6667, 0.4857], ["Ga", 0.3333, 0.1667, 0.4857], ["Ga", 0.5, 0.5, 0.4857], ["Ga", 0.6667, 0.8333, 0.4857], ["Ga", 0.5, 0.0, 0.4857], ["Ga", 0.6667, 0.3333, 0.4857], ["Ga", 0.8333, 0.6667, 0.4857], ["Ga", 0.8333, 0.1667, 0.4857], ["N", 0.1667, 0.6667, 0.4721], ["N", 0.3333, 1.0, 0.4721], ["N", 0.1667, 0.1667, 0.4721], ["N", 0.3333, 0.5, 0.4721], ["N", 0.5, 0.8333, 0.4721], ["N", 0.5, 0.3333, 0.4721], ["N", 0.6667, 0.6667, 0.4721], ["N", 0.8333, 1.0, 0.4721], ["N", 0.6667, 0.1667, 0.4721], ["N", 0.8333, 0.5, 0.4721], ["N", 0.0, 0.8333, 0.4721], ["N", 1.0, 0.3333, 0.4721], ["Ga", 0.1667, 0.6667, 0.4305], ["Ga", 0.3333, 1.0, 0.4305], ["Ga", 0.1667, 0.1667, 0.4305], ["Ga", 0.3333, 0.5, 0.4305], ["Ga", 0.5, 0.8333, 0.4305], ["Ga", 0.5, 0.3333, 0.4305], ["Ga", 0.6667, 0.6667, 0.4305], ["Ga", 0.8333, 1.0, 0.4305], ["Ga", 0.6667, 0.1667, 0.4305], ["Ga", 0.8333, 0.5, 0.4305], ["Ga", 0.0, 0.8333, 0.4305], ["Ga", 1.0, 0.3333, 0.4305], ["N", 0.0, 0.5, 0.4169], ["N", 0.1667, 0.8333, 0.4169], ["N", 0.0, 0.0, 0.4169], ["N", 0.1667, 0.3333, 0.4169], ["N", 0.3333, 0.6667, 0.4169], ["N", 0.3333, 0.1667, 0.4169], ["N", 0.5, 0.5, 0.4169], ["N", 0.6667, 0.8333, 0.4169], ["N", 0.5, 0.0, 0.4169], ["N", 0.6667, 0.3333, 0.4169], ["N", 0.8333, 0.6667, 0.4169], ["N", 0.8333, 0.1667, 0.4169], ["Ga", 0.0, 0.5, 0.3754], ["Ga", 0.1667, 0.8333, 0.3754], ["Ga", 0.0, 0.0, 0.3754], ["Ga", 0.1667, 0.3333, 0.3754], ["Ga", 0.3333, 0.6667, 0.3754], ["Ga", 0.3333, 0.1667, 0.3754], ["Ga", 0.5, 0.5, 0.3754], ["Ga", 0.6667, 0.8333, 0.3754], ["Ga", 0.5, 0.0, 0.3754], ["Ga", 0.6667, 0.3333, 0.3754], ["Ga", 0.8333, 0.6667, 0.3754], ["Ga", 0.8333, 0.1667, 0.3754], ["N", 0.1667, 0.6667, 0.3618], ["N", 0.3333, 1.0, 0.3618], ["N", 0.1667, 0.1667, 0.3618], ["N", 0.3333, 0.5, 0.3618], ["N", 0.5, 0.8333, 0.3618], ["N", 0.5, 0.3333, 0.3618], ["N", 0.6667, 0.6667, 0.3618], ["N", 0.8333, 1.0, 0.3618], ["N", 0.6667, 0.1667, 0.3618], ["N", 0.8333, 0.5, 0.3618], ["N", 0.0, 0.8333, 0.3618], ["N", 1.0, 0.3333, 0.3618], ["H", 0.3333, 1.0, 0.3401], ["H", 0.1667, 0.1667, 0.3401], ["H", 0.3333, 0.5, 0.3401], ["H", 0.5, 0.8333, 0.3401], ["H", 0.6667, 0.6667, 0.3401], ["H", 0.6667, 0.1667, 0.3401], ["H", 0.8333, 0.5, 0.3401], ["H", 0.0, 0.8333, 0.3401], ["H", 1.0, 0.3333, 0.3401], ["Ga", 0.0098, 0.5036, 0.0009], ["Ga", 0.1671, 0.8369, 0.9993], ["Ga", 0.003, 0.0011, 0.0047], ["Ga", 0.1614, 0.3306, 0.9953], ["Ga", 0.3344, 0.68, 0.9993], ["Ga", 0.3343, 0.1695, 0.0012], ["Ga", 0.5008, 0.5086, 0.9989], ["Ga", 0.6743, 0.8366, 0.004], ["Ga", 0.4936, 0.9872, 0.0031], ["Ga", 0.6705, 0.3354, 0.9992], ["Ga", 0.8323, 0.6643, 0.0016], ["Ga", 0.8363, 0.1675, 0.0023], ["N", 0.1698, 0.6751, 0.0147], ["N", 0.3356, 0.0025, 0.0141], ["N", 0.17, 0.1717, 0.0148], ["N", 0.3296, 0.5041, 0.0098], ["N", 0.5063, 0.8317, 0.0159], ["N", 0.5032, 0.3401, 0.0117], ["N", 0.6673, 0.6636, 0.015], ["N", 0.8376, 0.0023, 0.0163], ["N", 0.6623, 0.1628, 0.012], ["N", 0.8388, 0.5008, 0.0132], ["N", 0.9982, 0.83, 0.0139], ["N", 0.0031, 0.3351, 0.0142], ["Ga", 0.1673, 0.668, 0.0555], ["Ga", 0.3329, 0.0001, 0.0556], ["Ga", 0.1677, 0.1689, 0.0556], ["Ga", 0.3317, 0.4999, 0.0536], ["Ga", 0.5002, 0.8324, 0.0566], ["Ga", 0.5006, 0.3347, 0.0545], ["Ga", 0.6664, 0.6654, 0.056], ["Ga", 0.834, 0.0005, 0.0568], ["Ga", 0.6663, 0.1665, 0.0551], ["Ga", 0.8348, 0.5001, 0.0551], ["Ga", 0.0002, 0.8324, 0.0557], ["Ga", 0.0019, 0.334, 0.0551], ["N", 0.0, 0.5, 0.0688], ["N", 0.1667, 0.8333, 0.0688], ["N", 0.0, 0.0, 0.0688], ["N", 0.1667, 0.3333, 0.0688], ["N", 0.3333, 0.6667, 0.0688], ["N", 0.3333, 0.1667, 0.0688], ["N", 0.5, 0.5, 0.0688], ["N", 0.6667, 0.8333, 0.0688], ["N", 0.5, 0.0, 0.0688], ["N", 0.6667, 0.3333, 0.0688], ["N", 0.8333, 0.6667, 0.0688], ["N", 0.8333, 0.1667, 0.0688], ["Ga", 0.0, 0.5, 0.1103], ["Ga", 0.1667, 0.8333, 0.1103], ["Ga", 0.0, 0.0, 0.1103], ["Ga", 0.1667, 0.3333, 0.1103], ["Ga", 0.3333, 0.6667, 0.1103], ["Ga", 0.3333, 0.1667, 0.1103], ["Ga", 0.5, 0.5, 0.1103], ["Ga", 0.6667, 0.8333, 0.1103], ["Ga", 0.5, 0.0, 0.1103], ["Ga", 0.6667, 0.3333, 0.1103], ["Ga", 0.8333, 0.6667, 0.1103], ["Ga", 0.8333, 0.1667, 0.1103], ["N", 0.1667, 0.6667, 0.1239], ["N", 0.3333, 1.0, 0.1239], ["N", 0.1667, 0.1667, 0.1239], ["N", 0.3333, 0.5, 0.1239], ["N", 0.5, 0.8333, 0.1239], ["N", 0.5, 0.3333, 0.1239], ["N", 0.6667, 0.6667, 0.1239], ["N", 0.8333, 1.0, 0.1239], ["N", 0.6667, 0.1667, 0.1239], ["N", 0.8333, 0.5, 0.1239], ["N", 0.0, 0.8333, 0.1239], ["N", 1.0, 0.3333, 0.1239], ["Ga", 0.1667, 0.6667, 0.1655], ["Ga", 0.3333, 1.0, 0.1655], ["Ga", 0.1667, 0.1667, 0.1655], ["Ga", 0.3333, 0.5, 0.1655], ["Ga", 0.5, 0.8333, 0.1655], ["Ga", 0.5, 0.3333, 0.1655], ["Ga", 0.6667, 0.6667, 0.1655], ["Ga", 0.8333, 1.0, 0.1655], ["Ga", 0.6667, 0.1667, 0.1655], ["Ga", 0.8333, 0.5, 0.1655], ["Ga", 0.0, 0.8333, 0.1655], ["Ga", 1.0, 0.3333, 0.1655], ["N", 0.0, 0.5, 0.1791], ["N", 0.1667, 0.8333, 0.1791], ["N", 0.0, 0.0, 0.1791], ["N", 0.1667, 0.3333, 0.1791], ["N", 0.3333, 0.6667, 0.1791], ["N", 0.3333, 0.1667, 0.1791], ["N", 0.5, 0.5, 0.1791], ["N", 0.6667, 0.8333, 0.1791], ["N", 0.5, 0.0, 0.1791], ["N", 0.6667, 0.3333, 0.1791], ["N", 0.8333, 0.6667, 0.1791], ["N", 0.8333, 0.1667, 0.1791], ["Ga", 0.0, 0.5, 0.2207], ["Ga", 0.1667, 0.8333, 0.2207], ["Ga", 0.0, 0.0, 0.2207], ["Ga", 0.1667, 0.3333, 0.2207], ["Ga", 0.3333, 0.6667, 0.2207], ["Ga", 0.3333, 0.1667, 0.2207], ["Ga", 0.5, 0.5, 0.2207], ["Ga", 0.6667, 0.8333, 0.2207], ["Ga", 0.5, 0.0, 0.2207], ["Ga", 0.6667, 0.3333, 0.2207], ["Ga", 0.8333, 0.6667, 0.2207], ["Ga", 0.8333, 0.1667, 0.2207], ["N", 0.1667, 0.6667, 0.2343], ["N", 0.3333, 1.0, 0.2343], ["N", 0.1667, 0.1667, 0.2343], ["N", 0.3333, 0.5, 0.2343], ["N", 0.5, 0.8333, 0.2343], ["N", 0.5, 0.3333, 0.2343], ["N", 0.6667, 0.6667, 0.2343], ["N", 0.8333, 1.0, 0.2343], ["N", 0.6667, 0.1667, 0.2343], ["N", 0.8333, 0.5, 0.2343], ["N", 0.0, 0.8333, 0.2343], ["N", 1.0, 0.3333, 0.2343], ["H", 0.3333, 1.0, 0.256], ["H", 0.1667, 0.1667, 0.256], ["H", 0.3333, 0.5, 0.256], ["H", 0.5, 0.8333, 0.256], ["H", 0.6667, 0.6667, 0.256], ["H", 0.6667, 0.1667, 0.256], ["H", 0.8333, 0.5, 0.256], ["H", 0.0, 0.8333, 0.256], ["H", 1.0, 0.3333, 0.256], ["O", 0.2166, 0.3876, 0.83], ["Si", 0.6734, 0.6938, 0.9489], ["Si", 0.0522, 0.1462, 0.6552], ["O", 0.6174, 0.0146, 0.8019], ["La", 0.3426, 0.344, 0.9277], ["O", 0.2061, 0.6974, 0.9226], ["O", 0.8468, 0.4717, 0.8167], ["N", 0.831, 0.0873, 0.7613], ["N", 0.5008, 0.8085, 0.6798], ["O", 0.5469, 0.1193, 0.6832], ["N", 0.7284, 0.4678, 0.7652], ["O", 0.601, 0.1972, 0.7429], ["O", 0.9033, 0.0579, 0.9215], ["La", 0.2706, 0.7452, 0.7726], ["La", 0.8967, 0.2499, 0.8915], ["N", 0.7087, 0.8446, 0.7801], ["Si", 0.1387, 0.3541, 0.7014], ["O", 0.7031, 0.8295, 0.9663], ["Si", 0.9862, 0.1341, 0.9515], ["Si", 0.8636, 0.9459, 0.7591], ["N", 0.8628, 0.3271, 0.7345], ["Si", 0.3046, 0.3353, 0.8522], ["N", 0.4442, 0.3438, 0.8359], ["O", 0.3798, 0.8136, 0.9685], ["N", 0.555, 0.6964, 0.7244], ["N", 0.1885, 0.2785, 0.6754], ["O", 0.8577, 0.145, 0.965], ["Si", 0.9453, 0.4549, 0.8404], ["O", 0.0516, 0.2547, 0.7277], ["N", 0.6922, 0.4292, 0.7076], ["La", 0.3316, 0.6388, 0.8506], ["La", 0.6157, 0.3568, 0.8719], ["Si", 0.9555, 0.3423, 0.6522], ["O", 0.0841, 0.5264, 0.9652], ["O", 0.6403, 0.8262, 0.631], ["Si", 0.402, 0.1274, 0.6899], ["N", 0.0023, 0.2383, 0.6322], ["N", 0.4588, 0.2574, 0.7788], ["N", 0.879, 0.9175, 0.7254], ["Si", 0.6428, 0.6935, 0.7993], ["Si", 0.5453, 0.43, 0.7017], ["O", 0.4046, 0.2201, 0.8932], ["Si", 0.123, 0.9243, 0.6567], ["N", 0.1752, 0.872, 0.9595], ["O", 0.2389, 0.0996, 0.8102], ["O", 0.6518, 0.4713, 0.9154], ["Si", 0.553, 0.4279, 0.7662], ["Si", 0.952, 0.2711, 0.7538], ["La", 0.2311, 0.6946, 0.683], ["N", 0.1407, 0.2822, 0.9557], ["N", 0.0177, 0.8622, 0.6848], ["O", 0.3407, 0.9803, 0.769], ["O", 0.7333, 0.774, 0.679], ["Si", 0.3828, 0.9645, 0.8464], ["N", 0.4933, 0.5253, 0.6776], ["O", 0.6497, 0.1703, 0.8966], ["O", 0.9171, 0.0467, 0.6759], ["Si", 0.7625, 0.4928, 0.9398], ["Si", 0.7572, 0.9218, 0.9092], ["O", 0.2844, 0.9975, 0.6715], ["O", 0.2688, 0.5025, 0.713], ["Si", 0.2487, 0.0878, 0.8855], ["N", 0.1585, 0.0486, 0.915], ["N", 0.996, 0.9444, 0.7759], ["O", 0.4836, 0.9378, 0.8699], ["O", 0.6105, 0.2739, 0.6325], ["Si", 0.5172, 0.8413, 0.645], ["O", 0.6193, 0.9333, 0.9172], ["Si", 0.4419, 0.1288, 0.7548], ["Si", 0.4083, 0.56, 0.7366], ["Si", 0.737, 0.3678, 0.7355], ["Si", 0.628, 0.1686, 0.6524], ["O", 0.5569, 0.0111, 0.6356], ["O", 0.5453, 0.538, 0.788], ["O", 0.0146, 0.1343, 0.8186], ["O", 0.5204, 0.5572, 0.9577], ["O", 0.1322, 0.8084, 0.6366], ["O", 0.9165, 0.5382, 0.9277], ["Si", 0.062, 0.3024, 0.8133], ["Si", 0.2906, 0.8355, 0.9428], ["O", 0.0055, 0.8983, 0.831], ["Si", 0.3647, 0.366, 0.6622], ["O", 0.786, 0.9669, 0.8763], ["O", 0.5519, 0.9314, 0.7464], ["O", 0.0714, 0.4333, 0.9108], ["O", 0.3548, 0.101, 0.7235], ["Si", 0.5692, 0.7006, 0.6889], ["N", 0.3527, 0.3509, 0.6256], ["N", 0.1799, 0.1611, 0.8614], ["O", 0.7183, 0.7614, 0.9168], ["O", 0.7907, 0.2268, 0.6616], ["O", 0.0476, 0.4095, 0.6817], ["O", 0.3113, 0.1554, 0.9621], ["O", 0.7959, 0.6852, 0.8047], ["O", 0.7025, 0.3621, 0.961], ["Si", 0.1104, 0.0687, 0.8307], ["O", 0.3516, 0.5962, 0.765], ["O", 0.8556, 0.4196, 0.8693], ["O", 0.0213, 0.0068, 0.9641], ["N", 0.4347, 0.2837, 0.6809], ["O", 0.1071, 0.5689, 0.8422], ["O", 0.469, 0.1196, 0.8312], ["O", 0.3307, 0.8293, 0.8266], ["La", 0.1039, 0.9012, 0.7344], ["O", 0.9762, 0.4749, 0.6344], ["Si", 0.8837, 0.891, 0.6909], ["Si", 0.8504, 0.5664, 0.7896], ["La", 0.7564, 0.9796, 0.8302], ["Si", 0.1703, 0.016, 0.9483], ["O", 0.1978, 0.7511, 0.7246], ["Si", 0.972, 0.8225, 0.7989], ["Si", 0.5393, 0.0068, 0.9023], ["O", 0.3451, 0.4474, 0.8781], ["O", 0.9441, 0.3009, 0.8371], ["O", 0.5808, 0.7249, 0.8278], ["O", 0.265, 0.9694, 0.8668], ["O", 0.3601, 0.7388, 0.632], ["O", 0.7849, 0.6372, 0.9592], ["La", 0.7158, 0.065, 0.7121], ["Si", 0.0686, 0.5467, 0.9318], ["N", 0.4711, 0.4389, 0.7356], ["Si", 0.4067, 0.2105, 0.8133], ["Si", 0.6566, 0.9706, 0.7724], ["N", 0.094, 0.0386, 0.6364], ["N", 0.0454, 0.3556, 0.7824], ["O", 0.4047, 0.9635, 0.9227], ["N", 0.0147, 0.7057, 0.785]]}, "structure_after_r2scan": {"lattice_angstrom": [[9.567, 5.524, 0.0], [-9.567, 5.524, 0.0], [0.0, 0.0, 47.073]], "sites_fractional": [["Ga", 0.9987, 0.4963, 0.5963], ["Ga", 0.163, 0.8289, 0.5975], ["Ga", 0.0083, 0.9986, 0.5971], ["Ga", 0.1698, 0.3286, 0.5997], ["Ga", 0.3316, 0.673, 0.5929], ["Ga", 0.3305, 0.1855, 0.5991], ["Ga", 0.4777, 0.4818, 0.5978], ["Ga", 0.6632, 0.8315, 0.5933], ["Ga", 0.5049, 0.0053, 0.594], ["Ga", 0.6585, 0.3236, 0.596], ["Ga", 0.8299, 0.6637, 0.5901], ["Ga", 0.8562, 0.1693, 0.5968], ["N", 0.1596, 0.6655, 0.5819], ["N", 0.3322, 0.0064, 0.5861], ["N", 0.163, 0.1657, 0.5811], ["N", 0.329, 0.5054, 0.582], ["N", 0.4998, 0.839, 0.5797], ["N", 0.5014, 0.3328, 0.5811], ["N", 0.6572, 0.6563, 0.5839], ["N", 0.8379, 0.9955, 0.5831], ["N", 0.6801, 0.1676, 0.5831], ["N", 0.8283, 0.4945, 0.5838], ["N", 0.9976, 0.8299, 0.5817], ["N", 0.0085, 0.3391, 0.5813], ["Ga", 0.1652, 0.6663, 0.5408], ["Ga", 0.3326, 0.0021, 0.5425], ["Ga", 0.1667, 0.1678, 0.5409], ["Ga", 0.3316, 0.4995, 0.5411], ["Ga", 0.4995, 0.8341, 0.5395], ["Ga", 0.4995, 0.333, 0.5407], ["Ga", 0.6631, 0.664, 0.5409], ["Ga", 0.8352, 0.0007, 0.5413], ["Ga", 0.6697, 0.1669, 0.5413], ["Ga", 0.8328, 0.4975, 0.5409], ["Ga", 0.0012, 0.8351, 0.5404], ["Ga", 0.0024, 0.3343, 0.5409], ["N", 0.0, 0.5, 0.5273], ["N", 0.1667, 0.8333, 0.5273], ["N", 0.0, 0.0, 0.5273], ["N", 0.1667, 0.3333, 0.5273], ["N", 0.3333, 0.6667, 0.5273], ["N", 0.3333, 0.1667, 0.5273], ["N", 0.5, 0.5, 0.5273], ["N", 0.6667, 0.8333, 0.5273], ["N", 0.5, 0.0, 0.5273], ["N", 0.6667, 0.3333, 0.5273], ["N", 0.8333, 0.6667, 0.5273], ["N", 0.8333, 0.1667, 0.5273], ["Ga", 0.0, 0.5, 0.4857], ["Ga", 0.1667, 0.8333, 0.4857], ["Ga", 0.0, 0.0, 0.4857], ["Ga", 0.1667, 0.3333, 0.4857], ["Ga", 0.3333, 0.6667, 0.4857], ["Ga", 0.3333, 0.1667, 0.4857], ["Ga", 0.5, 0.5, 0.4857], ["Ga", 0.6667, 0.8333, 0.4857], ["Ga", 0.5, 0.0, 0.4857], ["Ga", 0.6667, 0.3333, 0.4857], ["Ga", 0.8333, 0.6667, 0.4857], ["Ga", 0.8333, 0.1667, 0.4857], ["N", 0.1667, 0.6667, 0.4721], ["N", 0.3333, 1.0, 0.4721], ["N", 0.1667, 0.1667, 0.4721], ["N", 0.3333, 0.5, 0.4721], ["N", 0.5, 0.8333, 0.4721], ["N", 0.5, 0.3333, 0.4721], ["N", 0.6667, 0.6667, 0.4721], ["N", 0.8333, 1.0, 0.4721], ["N", 0.6667, 0.1667, 0.4721], ["N", 0.8333, 0.5, 0.4721], ["N", 0.0, 0.8333, 0.4721], ["N", 1.0, 0.3333, 0.4721], ["Ga", 0.1667, 0.6667, 0.4305], ["Ga", 0.3333, 1.0, 0.4305], ["Ga", 0.1667, 0.1667, 0.4305], ["Ga", 0.3333, 0.5, 0.4305], ["Ga", 0.5, 0.8333, 0.4305], ["Ga", 0.5, 0.3333, 0.4305], ["Ga", 0.6667, 0.6667, 0.4305], ["Ga", 0.8333, 1.0, 0.4305], ["Ga", 0.6667, 0.1667, 0.4305], ["Ga", 0.8333, 0.5, 0.4305], ["Ga", 0.0, 0.8333, 0.4305], ["Ga", 1.0, 0.3333, 0.4305], ["N", 0.0, 0.5, 0.4169], ["N", 0.1667, 0.8333, 0.4169], ["N", 0.0, 0.0, 0.4169], ["N", 0.1667, 0.3333, 0.4169], ["N", 0.3333, 0.6667, 0.4169], ["N", 0.3333, 0.1667, 0.4169], ["N", 0.5, 0.5, 0.4169], ["N", 0.6667, 0.8333, 0.4169], ["N", 0.5, 0.0, 0.4169], ["N", 0.6667, 0.3333, 0.4169], ["N", 0.8333, 0.6667, 0.4169], ["N", 0.8333, 0.1667, 0.4169], ["Ga", 0.0, 0.5, 0.3754], ["Ga", 0.1667, 0.8333, 0.3754], ["Ga", 0.0, 0.0, 0.3754], ["Ga", 0.1667, 0.3333, 0.3754], ["Ga", 0.3333, 0.6667, 0.3754], ["Ga", 0.3333, 0.1667, 0.3754], ["Ga", 0.5, 0.5, 0.3754], ["Ga", 0.6667, 0.8333, 0.3754], ["Ga", 0.5, 0.0, 0.3754], ["Ga", 0.6667, 0.3333, 0.3754], ["Ga", 0.8333, 0.6667, 0.3754], ["Ga", 0.8333, 0.1667, 0.3754], ["N", 0.1667, 0.6667, 0.3618], ["N", 0.3333, 1.0, 0.3618], ["N", 0.1667, 0.1667, 0.3618], ["N", 0.3333, 0.5, 0.3618], ["N", 0.5, 0.8333, 0.3618], ["N", 0.5, 0.3333, 0.3618], ["N", 0.6667, 0.6667, 0.3618], ["N", 0.8333, 1.0, 0.3618], ["N", 0.6667, 0.1667, 0.3618], ["N", 0.8333, 0.5, 0.3618], ["N", 0.0, 0.8333, 0.3618], ["N", 1.0, 0.3333, 0.3618], ["H", 0.3333, 1.0, 0.3401], ["H", 0.1667, 0.1667, 0.3401], ["H", 0.3333, 0.5, 0.3401], ["H", 0.5, 0.8333, 0.3401], ["H", 0.6667, 0.6667, 0.3401], ["H", 0.6667, 0.1667, 0.3401], ["H", 0.8333, 0.5, 0.3401], ["H", 0.0, 0.8333, 0.3401], ["H", 1.0, 0.3333, 0.3401], ["Ga", 0.0069, 0.5008, 0.0005], ["Ga", 0.1645, 0.8336, 0.9991], ["Ga", 0.0017, 0.9997, 0.0044], ["Ga", 0.1608, 0.3295, 0.9947], ["Ga", 0.3329, 0.678, 0.999], ["Ga", 0.3317, 0.1666, 0.0005], ["Ga", 0.4989, 0.5069, 0.9984], ["Ga", 0.6733, 0.8354, 0.0036], ["Ga", 0.4919, 0.9861, 0.0024], ["Ga", 0.6683, 0.3338, 0.9986], ["Ga", 0.8302, 0.6622, 0.0007], ["Ga", 0.8356, 0.1667, 0.0024], ["N", 0.1677, 0.672, 0.0146], ["N", 0.334, 0.0002, 0.014], ["N", 0.1689, 0.1697, 0.0148], ["N", 0.3289, 0.5032, 0.01], ["N", 0.5054, 0.8311, 0.0156], ["N", 0.5009, 0.3379, 0.0115], ["N", 0.666, 0.6619, 0.0147], ["N", 0.8363, 0.0005, 0.0164], ["N", 0.6613, 0.1619, 0.0119], ["N", 0.8365, 0.4994, 0.0129], ["N", 0.9958, 0.828, 0.0139], ["N", 0.0026, 0.3342, 0.0143], ["Ga", 0.1669, 0.6676, 0.0552], ["Ga", 0.3328, 0.0001, 0.0553], ["Ga", 0.1676, 0.1688, 0.0553], ["Ga", 0.3314, 0.4997, 0.0534], ["Ga", 0.5002, 0.8325, 0.0563], ["Ga", 0.5001, 0.3344, 0.0541], ["Ga", 0.6663, 0.6652, 0.0557], ["Ga", 0.8338, 0.0003, 0.0567], ["Ga", 0.6659, 0.1663, 0.0548], ["Ga", 0.8346, 0.5002, 0.0548], ["Ga", 0.9996, 0.8319, 0.0554], ["Ga", 0.002, 0.334, 0.055], ["N", 0.0, 0.5, 0.0688], ["N", 0.1667, 0.8333, 0.0688], ["N", 0.0, 0.0, 0.0688], ["N", 0.1667, 0.3333, 0.0688], ["N", 0.3333, 0.6667, 0.0688], ["N", 0.3333, 0.1667, 0.0688], ["N", 0.5, 0.5, 0.0688], ["N", 0.6667, 0.8333, 0.0688], ["N", 0.5, 0.0, 0.0688], ["N", 0.6667, 0.3333, 0.0688], ["N", 0.8333, 0.6667, 0.0688], ["N", 0.8333, 0.1667, 0.0688], ["Ga", 0.0, 0.5, 0.1103], ["Ga", 0.1667, 0.8333, 0.1103], ["Ga", 0.0, 0.0, 0.1103], ["Ga", 0.1667, 0.3333, 0.1103], ["Ga", 0.3333, 0.6667, 0.1103], ["Ga", 0.3333, 0.1667, 0.1103], ["Ga", 0.5, 0.5, 0.1103], ["Ga", 0.6667, 0.8333, 0.1103], ["Ga", 0.5, 0.0, 0.1103], ["Ga", 0.6667, 0.3333, 0.1103], ["Ga", 0.8333, 0.6667, 0.1103], ["Ga", 0.8333, 0.1667, 0.1103], ["N", 0.1667, 0.6667, 0.1239], ["N", 0.3333, 1.0, 0.1239], ["N", 0.1667, 0.1667, 0.1239], ["N", 0.3333, 0.5, 0.1239], ["N", 0.5, 0.8333, 0.1239], ["N", 0.5, 0.3333, 0.1239], ["N", 0.6667, 0.6667, 0.1239], ["N", 0.8333, 1.0, 0.1239], ["N", 0.6667, 0.1667, 0.1239], ["N", 0.8333, 0.5, 0.1239], ["N", 0.0, 0.8333, 0.1239], ["N", 1.0, 0.3333, 0.1239], ["Ga", 0.1667, 0.6667, 0.1655], ["Ga", 0.3333, 1.0, 0.1655], ["Ga", 0.1667, 0.1667, 0.1655], ["Ga", 0.3333, 0.5, 0.1655], ["Ga", 0.5, 0.8333, 0.1655], ["Ga", 0.5, 0.3333, 0.1655], ["Ga", 0.6667, 0.6667, 0.1655], ["Ga", 0.8333, 1.0, 0.1655], ["Ga", 0.6667, 0.1667, 0.1655], ["Ga", 0.8333, 0.5, 0.1655], ["Ga", 0.0, 0.8333, 0.1655], ["Ga", 1.0, 0.3333, 0.1655], ["N", 0.0, 0.5, 0.1791], ["N", 0.1667, 0.8333, 0.1791], ["N", 0.0, 0.0, 0.1791], ["N", 0.1667, 0.3333, 0.1791], ["N", 0.3333, 0.6667, 0.1791], ["N", 0.3333, 0.1667, 0.1791], ["N", 0.5, 0.5, 0.1791], ["N", 0.6667, 0.8333, 0.1791], ["N", 0.5, 0.0, 0.1791], ["N", 0.6667, 0.3333, 0.1791], ["N", 0.8333, 0.6667, 0.1791], ["N", 0.8333, 0.1667, 0.1791], ["Ga", 0.0, 0.5, 0.2207], ["Ga", 0.1667, 0.8333, 0.2207], ["Ga", 0.0, 0.0, 0.2207], ["Ga", 0.1667, 0.3333, 0.2207], ["Ga", 0.3333, 0.6667, 0.2207], ["Ga", 0.3333, 0.1667, 0.2207], ["Ga", 0.5, 0.5, 0.2207], ["Ga", 0.6667, 0.8333, 0.2207], ["Ga", 0.5, 0.0, 0.2207], ["Ga", 0.6667, 0.3333, 0.2207], ["Ga", 0.8333, 0.6667, 0.2207], ["Ga", 0.8333, 0.1667, 0.2207], ["N", 0.1667, 0.6667, 0.2343], ["N", 0.3333, 1.0, 0.2343], ["N", 0.1667, 0.1667, 0.2343], ["N", 0.3333, 0.5, 0.2343], ["N", 0.5, 0.8333, 0.2343], ["N", 0.5, 0.3333, 0.2343], ["N", 0.6667, 0.6667, 0.2343], ["N", 0.8333, 1.0, 0.2343], ["N", 0.6667, 0.1667, 0.2343], ["N", 0.8333, 0.5, 0.2343], ["N", 0.0, 0.8333, 0.2343], ["N", 1.0, 0.3333, 0.2343], ["H", 0.3333, 1.0, 0.256], ["H", 0.1667, 0.1667, 0.256], ["H", 0.3333, 0.5, 0.256], ["H", 0.5, 0.8333, 0.256], ["H", 0.6667, 0.6667, 0.256], ["H", 0.6667, 0.1667, 0.256], ["H", 0.8333, 0.5, 0.256], ["H", 0.0, 0.8333, 0.256], ["H", 1.0, 0.3333, 0.256], ["O", 0.1935, 0.3505, 0.8278], ["Si", 0.6684, 0.6882, 0.9484], ["Si", 0.0247, 0.1225, 0.6552], ["O", 0.6544, 0.9979, 0.8132], ["La", 0.3431, 0.334, 0.9251], ["O", 0.1954, 0.6868, 0.9227], ["O", 0.8171, 0.4276, 0.8133], ["N", 0.7937, 0.0445, 0.7601], ["N", 0.4737, 0.79, 0.6779], ["O", 0.5152, 0.0925, 0.6823], ["N", 0.6946, 0.4298, 0.7629], ["O", 0.5588, 0.1513, 0.7404], ["O", 0.9026, 0.0549, 0.9225], ["La", 0.2491, 0.7166, 0.7725], ["La", 0.8803, 0.2383, 0.8894], ["N", 0.6811, 0.8059, 0.7814], ["Si", 0.1106, 0.3253, 0.7022], ["O", 0.7035, 0.8254, 0.9661], ["Si", 0.9892, 0.1356, 0.9516], ["Si", 0.8305, 0.9069, 0.7584], ["N", 0.8298, 0.2911, 0.7342], ["Si", 0.2819, 0.3009, 0.85], ["N", 0.4223, 0.3092, 0.8341], ["O", 0.3728, 0.8053, 0.9681], ["N", 0.5126, 0.692, 0.7234], ["N", 0.1614, 0.2558, 0.6748], ["O", 0.8607, 0.1452, 0.9656], ["Si", 0.9264, 0.4261, 0.8363], ["O", 0.0228, 0.2202, 0.7272], ["N", 0.6598, 0.3915, 0.7058], ["La", 0.3056, 0.6011, 0.8473], ["La", 0.6009, 0.3376, 0.8685], ["Si", 0.9341, 0.3243, 0.6527], ["O", 0.0692, 0.5162, 0.9645], ["O", 0.6209, 0.8133, 0.6303], ["Si", 0.3705, 0.1022, 0.688], ["N", 0.9776, 0.2189, 0.6324], ["N", 0.4259, 0.2225, 0.7766], ["N", 0.8446, 0.8747, 0.7249], ["Si", 0.6124, 0.6508, 0.7986], ["Si", 0.5179, 0.4029, 0.7009], ["O", 0.3921, 0.2021, 0.8916], ["Si", 0.0942, 0.9004, 0.6554], ["N", 0.1676, 0.8635, 0.9596], ["O", 0.219, 0.0586, 0.8095], ["O", 0.6386, 0.4603, 0.9144], ["Si", 0.5213, 0.3934, 0.764], ["Si", 0.9145, 0.2285, 0.7524], ["La", 0.2005, 0.6572, 0.682], ["N", 0.1446, 0.2822, 0.9556], ["N", 0.9862, 0.8342, 0.6827], ["O", 0.2907, 0.9449, 0.7654], ["O", 0.7, 0.7499, 0.6783], ["Si", 0.3764, 0.9413, 0.8467], ["N", 0.4665, 0.5034, 0.6774], ["O", 0.6352, 0.161, 0.896], ["O", 0.8912, 0.0197, 0.6752], ["Si", 0.7523, 0.4838, 0.9382], ["Si", 0.7498, 0.9239, 0.9122], ["O", 0.2566, 0.9748, 0.6687], ["O", 0.2408, 0.4746, 0.713], ["Si", 0.2371, 0.0661, 0.8844], ["N", 0.1515, 0.0367, 0.9146], ["N", 0.9643, 0.9063, 0.7752], ["O", 0.4744, 0.9204, 0.8714], ["O", 0.5814, 0.2526, 0.6316], ["Si", 0.4975, 0.8294, 0.6439], ["O", 0.6133, 0.9354, 0.9208], ["Si", 0.4005, 0.0941, 0.7525], ["Si", 0.3864, 0.54, 0.7362], ["Si", 0.7021, 0.3252, 0.7335], ["Si", 0.6052, 0.1546, 0.6531], ["O", 0.5405, 0.9992, 0.6348], ["O", 0.5135, 0.4981, 0.7871], ["O", 0.9922, 0.096, 0.8182], ["O", 0.5155, 0.5534, 0.9577], ["O", 0.1008, 0.7856, 0.6343], ["O", 0.9057, 0.529, 0.9259], ["Si", 0.0343, 0.262, 0.8119], ["Si", 0.2812, 0.8253, 0.9426], ["O", 0.9815, 0.8606, 0.8299], ["Si", 0.3377, 0.3457, 0.6622], ["O", 0.7735, 0.974, 0.8796], ["O", 0.5061, 0.8997, 0.7632], ["O", 0.0603, 0.4214, 0.9102], ["O", 0.3165, 0.0726, 0.721], ["Si", 0.5365, 0.6771, 0.6887], ["N", 0.334, 0.3411, 0.625], ["N", 0.1608, 0.1271, 0.8598], ["O", 0.7087, 0.7591, 0.9166], ["O", 0.7685, 0.2182, 0.6599], ["O", 0.022, 0.3847, 0.6824], ["O", 0.3087, 0.1474, 0.9617], ["O", 0.7671, 0.6446, 0.8039], ["O", 0.6952, 0.3567, 0.9605], ["Si", 0.0915, 0.0328, 0.8293], ["O", 0.3246, 0.5633, 0.7656], ["O", 0.8444, 0.4065, 0.8662], ["O", 0.0212, 0.0059, 0.9643], ["N", 0.4076, 0.26, 0.6788], ["O", 0.0871, 0.5454, 0.8351], ["O", 0.4559, 0.0908, 0.8292], ["O", 0.3249, 0.8054, 0.8271], ["La", 0.0663, 0.8584, 0.7332], ["O", 0.9714, 0.4643, 0.6351], ["Si", 0.8532, 0.8643, 0.6901], ["Si", 0.82, 0.5251, 0.7868], ["La", 0.7565, 0.901, 0.8358], ["Si", 0.1662, 0.0087, 0.9479], ["O", 0.1789, 0.7237, 0.7227], ["Si", 0.9429, 0.7823, 0.7971], ["Si", 0.5294, 0.9976, 0.9027], ["O", 0.3225, 0.4133, 0.8761], ["O", 0.9311, 0.2762, 0.837], ["O", 0.5521, 0.6711, 0.8288], ["O", 0.2564, 0.9473, 0.8667], ["O", 0.342, 0.7283, 0.6301], ["O", 0.7787, 0.63, 0.9582], ["La", 0.6139, 0.9643, 0.7183], ["Si", 0.0568, 0.535, 0.9308], ["N", 0.4467, 0.4164, 0.734], ["Si", 0.3857, 0.1762, 0.8116], ["Si", 0.6455, 0.946, 0.7812], ["N", 0.0717, 0.021, 0.6355], ["N", 0.0094, 0.3088, 0.7812], ["O", 0.3934, 0.9545, 0.9228], ["N", 0.9834, 0.6665, 0.7823]]}, "definitions": "The barrier for holes is the channel's valence edge less the insulator's, and that for electrons is the insulator's conduction edge less the channel's. By our own rule, the glass's valence edge passes over one filled level for every 20 anions, which in oxides usually puts it 0.2 to 0.7 eV under the highest, and with nitrogen can put it further. Its conduction edge passes over up to as many empty levels that are spread over fewer than ten atoms.", "run_times": ["r²SCAN and HSE06 on the channel's crystal (4 atoms): 11 s on 16 vCPUs (Intel Xeon).", "melt, quench and vibrations of the glass with PET-MAD, 6 runs (114 atoms): 2,198 to 2,307 s each on 4 vCPUs (AMD EPYC).", "r²SCAN relaxation of the glass in the DFT code, 6 runs (114 atoms): 199 to 964 s each on 16 vCPUs (AMD EPYC, Intel Xeon).", "levels of the glass in the DFT code, once with HSE06 and twice with dielectric-dependent PBE0, 6 runs (114 atoms): 216 to 518 s each on 16 vCPUs (AMD EPYC, Intel Xeon).", "melt and quench of the insulator on the channel with PET-MAD, 10 runs (295 atoms): 745 to 1,909 s each on 16 vCPUs (AMD EPYC, Intel Xeon).", "r²SCAN relaxation of the stack in the DFT code, 10 runs (385 atoms): 384 to 1,201 s each on 16 vCPUs (AMD EPYC, Intel Xeon)."]}